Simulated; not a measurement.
{"formula": "LiTaIr2", "space_group": "Fm-3m", "property": "relaxed structure and formation energy", "method": {"name": "r²SCAN", "program": "dft", "known_error": "On alloys and other crystals with few anions or none in our tests, it missed measured formation enthalpies by 0.05 eV per atom and volumes by 1.5% on average. Its competing phases and elements may have used any of our builds. Put on one zero, their energies agreed within 0.13 meV per atom in nine of ten, but about one magnetic run in fifty ended in another state."}, "notes": ["A learned potential took the relaxation's first steps, and DFT finished it. No distortion of lower symmetry was looked for, except any that an order of spins or orbitals brings, so the crystal may be unstable against one.", "The values with spin–orbit coupling rest on a further run, with no atom moved. All the others leave it out.", "The hull is built from a list of measured and predicted phases of these elements, in the same method. Most of those were relaxed by a learned potential and then loosely by DFT, which in a few left the potential's cell as it was.", "In our tests the cohesive energies of 22 transition metals missed by 0.4 eV per atom on average, and a compound carries its elements' errors in proportion.", "The states at the Fermi level are averaged over about 0.1 eV.", "The formation energy is relative to bcc Li, bcc Ta and fcc Ir.", "Our list of phases has no other structure of this formula, so none was compared.", "The relaxed crystal is itself among the listed phases, one from the Materials Project."], "structure": {"cell": {"a": 6.116}, "sites": [["Li", "4a", 0, 0, 0], ["Ta", "4b", 0.5, 0.5, 0.5], ["Ir", "8c", 0.25, 0.25, 0.25]], "relaxed_in": "r²SCAN", "before_relaxation": {"source": "a calculated one from the Materials Project", "space_group": "Fm-3m", "cell": {"a": 6.124}, "sites": [["Li", "4a", 0, 0, 0], ["Ta", "4b", 0.5, 0.5, 0.5], ["Ir", "8c", 0.25, 0.25, 0.25]]}}, "values": {"formation_energy_eV_per_atom": -0.676, "energy_above_hull_meV_per_atom": 0, "cohesive_energy_eV_per_atom": 6.62, "band_gap_eV": 0.0, "states_at_fermi_level_per_eV_per_atom": 0.05, "unenhanced_sommerfeld_coefficient_mJ_per_K2_per_mol_of_atoms": 0.13, "density_g_per_cm3": 16.62, "volume_Å3_per_atom": 14.3, "magnetic_order": "none", "formation_energy_with_spin_orbit_eV_per_atom": -0.674, "band_gap_with_spin_orbit_eV": 0.0, "states_at_fermi_level_with_spin_orbit_per_eV_per_atom": 0.04, "dimensions_of_bonding": 3, "is_polar": false, "nearest_neighbours_Å": {"Li–Ir": 2.65, "Ta–Ir": 2.65}, "neighbours": {"Li": "8 Ir at 2.65 Å and 6 Ta at 3.06 Å", "Ta": "8 Ir at 2.65 Å and 6 Li at 3.06 Å", "Ir": "4 Li at 2.65 Å, 4 Ta at 2.65 Å and 6 Ir at 3.06 Å"}, "lowest_mixture_of_other_formulas": [{"formula": "TaIr2", "space_group": "I4_1/amd", "share_of_atoms": 0.75, "formation_energy_eV_per_atom": -0.723, "structure_is_from": "our own calculations"}, {"formula": "Li", "share_of_atoms": 0.25}], "energy_above_that_mixture_meV_per_atom": -134}, "notes_on_the_results": {"notes": ["No lower state came from starting with parallel spins.", "It has no gap, as the valence and conduction bands overlap, by at least 0.34 eV.", "With spin–orbit coupling it has no gap, as the valence and conduction bands overlap by at least 0.09 eV. Without it there is none, as they overlap by at least 0.34 eV. The two overlaps come from different k-points, so a change in them needn't all be the coupling's."]}, "run_times": {"relaxation_and_ground_state": ["The learned potential PET-MAD, first guess at the structure, which DFT may not use (4 atoms): 18 s on 4 vCPUs (AMD EPYC).", "r²SCAN single point, 4 runs (4 atoms): from 5 s (8×8×8 k-mesh, light settings) to 7 s (8×8×8 k-mesh, spin-polarised, light settings) on 4 vCPUs (Intel Xeon), summing to 23 s.", "r²SCAN relaxation, 2 runs (4 atoms): 7 s (9×9×9 k-mesh, 5 steps) and 12 s (15×15×15 k-mesh, 4 steps) on 4 vCPUs (Intel Xeon).", "r²SCAN single point with band energies, 4 runs (4 atoms, 9×9×9 k-mesh): from 5 s (bands at 9 k-points) to 11 s (bands at 414 k-points) on 4 vCPUs (Intel Xeon), summing to 29 s.", "r²SCAN single point with density of states (4 atoms, 13×13×13 k-mesh): 13 s on 4 vCPUs (Intel Xeon).", "r²SCAN+SOC single point with density of states (4 atoms, 13×13×13 k-mesh): 7 s on 16 vCPUs (Intel Xeon).", "r²SCAN+SOC single point with band energies (4 atoms, 13×13×13 k-mesh, bands at 9 k-points): 19 s on 4 vCPUs (Intel Xeon).", "Together these used 9.9 vCPU-minutes."]}}